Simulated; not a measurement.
{"series": "Permittivity and gap: anatase TiO₂ with n times 1 Mg for Ti and 2 Ta for Ti, in the lowest arrangement found, stress-free", "what_changes": "the share", "about": "These values are gathered from the members' own records, and the series may have further members that aren't given here. A pair of members is compared in the methods that have both. The methods disagree on it if two put it in opposite orders, each by more than any stated margin, and it's otherwise too close to tell if one is within that margin. Signs are counted likewise. A percentage is null where the mean size is within the margin. Agreement between methods doesn't show that they're right.", "quantities": [{"quantity": "1000 over the mean static permittivity", "methods_and_checks": [{"for": ["n = 0"], "about": "DFT in VASP at 0 K, in small ordered cells, from structures that the learned potential PET-MAD proposed. Each functional has its own relaxations. A ferroelectric cell's permittivity is that of one frozen domain. So a dopant or strain that makes it more polar can lower it here, and yet raise it at room temperature, by bringing the Curie point nearer. No such permittivity has a check against measurements. Of the checks against measurements that bear on such cells, r²SCAN+rVV10 passed 1 and missed 2, as the members' records say."}, {"for": ["n = 1 in 16 formula units, Ti₁₃MgTa₂O₃₂", "n = 1 in 8 formula units, Ti₅MgTa₂O₁₆", "n = 2 in 12 formula units, Ti₆Mg₂Ta₄O₂₄", "n = 4 in 12 formula units, Mg₄Ta₈O₂₄"], "about": "DFT in VASP at 0 K, in small ordered cells, from structures that the learned potential PET-MAD proposed. Each functional has its own relaxations. A ferroelectric cell's permittivity is that of one frozen domain. So a dopant or strain that makes it more polar can lower it here, and yet raise it at room temperature, by bringing the Curie point nearer. No such permittivity has a check against measurements. Of the checks against measurements that bear on such cells, r²SCAN+rVV10 passed 1 and missed 3, as the members' records say. It missed the check of changes with doping and alloying. A doped cell is one arrangement in one shape of cell, either of which can decide the sign of a change."}], "members": [{"member": "n = 0", "r²SCAN+rVV10": 21.0, "PBEsol": 19.3, "LDA": 22.4}, {"member": "n = 1 in 16 formula units, Ti₁₃MgTa₂O₃₂", "note": "As the cell repeats, its added Mg and Ta atoms form endless sheets of sites under 4 Å apart.", "r²SCAN+rVV10": 22.4, "PBEsol": 19.9, "LDA": 24.3}, {"member": "n = 1 in 8 formula units, Ti₅MgTa₂O₁₆", "note": "As the cell repeats, its added Ta and Mg atoms form endless sheets of sites under 4 Å apart. By formal charges, its ions' shifts give a polarisation in µC/cm² of 2.4 in r²SCAN+rVV10, 2.5 in PBEsol and 2.5 in the LDA. Its own record lists a doubt.", "r²SCAN+rVV10": 18.8, "PBEsol": 13.2, "LDA": 22.1}, {"member": "n = 2 in 12 formula units, Ti₆Mg₂Ta₄O₂₄", "note": "As the cell repeats, its added Ta and Mg atoms form endless sheets of sites under 4 Å apart.", "r²SCAN+rVV10": 29.7, "PBEsol": 27.1, "LDA": 31.8}, {"member": "n = 4 in 12 formula units, Mg₄Ta₈O₂₄", "note": "As the cell repeats, its added Ta and Mg atoms form an endless network of sites under 4 Å apart.", "r²SCAN+rVV10": 53.8, "PBEsol": 50.7, "LDA": 55.3}], "agreement": {"margin": 0.6, "all methods": {"on_each_member's_sign": {"agree": 5, "disagree": 0}, "on_each_pair's_order": {"agree": 8, "disagree": 0, "too_close_to_tell": 2}}, "PBEsol against r²SCAN+rVV10": {"on_each_member's_sign": {"agree": 5, "disagree": 0}, "on_each_pair's_order": {"agree": 9, "disagree": 0, "too_close_to_tell": 1}, "mean_difference": -3.1, "mean_absolute_difference_as_percent_of_the_mean_size": 10.6, "mean_absolute_difference_in_changes_between_members_as_percent_of_their_mean_size": 10.7}, "LDA against r²SCAN+rVV10": {"on_each_member's_sign": {"agree": 5, "disagree": 0}, "on_each_pair's_order": {"agree": 9, "disagree": 0, "too_close_to_tell": 1}, "mean_difference": 2.04, "mean_absolute_difference_as_percent_of_the_mean_size": 7.0, "mean_absolute_difference_in_changes_between_members_as_percent_of_their_mean_size": 5.6}}}, {"quantity": "the permittivity between fields of ±1 MV/cm along the most polarisable axis", "methods_and_checks": [{"for": ["n = 0"], "about": "DFT in VASP at 0 K, in small ordered cells, from structures that the learned potential PET-MAD proposed. Each functional has its own relaxations. Of the checks against measurements that bear on such cells, r²SCAN+rVV10 passed none and missed 1, as the members' records say."}, {"for": ["n = 1 in 16 formula units, Ti₁₃MgTa₂O₃₂", "n = 1 in 8 formula units, Ti₅MgTa₂O₁₆", "n = 2 in 12 formula units, Ti₆Mg₂Ta₄O₂₄", "n = 4 in 12 formula units, Mg₄Ta₈O₂₄"], "about": "DFT in VASP at 0 K, in small ordered cells, from structures that the learned potential PET-MAD proposed. Each functional has its own relaxations. Of the checks against measurements that bear on such cells, r²SCAN+rVV10 passed none and missed 1, as the members' records say. A doped cell is one arrangement in one shape of cell, either of which can decide the sign of a change."}], "members": [{"member": "n = 0", "r²SCAN+rVV10": 57.3, "PBEsol": 62.6, "LDA": 53.1}, {"member": "n = 1 in 16 formula units, Ti₁₃MgTa₂O₃₂", "note": "As the cell repeats, its added Mg and Ta atoms form endless sheets of sites under 4 Å apart.", "r²SCAN+rVV10": 54.7, "PBEsol": 61.7, "LDA": 50.2}, {"member": "n = 1 in 8 formula units, Ti₅MgTa₂O₁₆", "note": "As the cell repeats, its added Ta and Mg atoms form endless sheets of sites under 4 Å apart. Its own record lists a doubt.", "r²SCAN+rVV10": 65.1, "PBEsol": 74.3, "LDA": 55.4}, {"member": "n = 2 in 12 formula units, Ti₆Mg₂Ta₄O₂₄", "note": "As the cell repeats, its added Ta and Mg atoms form endless sheets of sites under 4 Å apart.", "r²SCAN+rVV10": 43.9, "PBEsol": 48.7, "LDA": 40.1}, {"member": "n = 4 in 12 formula units, Mg₄Ta₈O₂₄", "note": "As the cell repeats, its added Ta and Mg atoms form an endless network of sites under 4 Å apart.", "r²SCAN+rVV10": 23.0, "PBEsol": 24.5, "LDA": 22.5}], "agreement": {"margin": 1.7, "all methods": {"on_each_member's_sign": {"agree": 5, "disagree": 0}, "on_each_pair's_order": {"agree": 9, "disagree": 0, "too_close_to_tell": 1}}, "PBEsol against r²SCAN+rVV10": {"on_each_member's_sign": {"agree": 5, "disagree": 0}, "on_each_pair's_order": {"agree": 9, "disagree": 0, "too_close_to_tell": 1}, "mean_difference": 5.56, "mean_absolute_difference_as_percent_of_the_mean_size": 11.4, "mean_absolute_difference_in_changes_between_members_as_percent_of_their_mean_size": 18.0}, "LDA against r²SCAN+rVV10": {"on_each_member's_sign": {"agree": 5, "disagree": 0}, "on_each_pair's_order": {"agree": 10, "disagree": 0}, "mean_difference": -4.54, "mean_absolute_difference_as_percent_of_the_mean_size": 9.3, "mean_absolute_difference_in_changes_between_members_as_percent_of_their_mean_size": 19.6}}}, {"quantity": "the gap, in eV", "methods_and_checks": [{"for": ["n = 0"], "about": "DFT in VASP at 0 K, in small ordered cells, from structures that the learned potential PET-MAD proposed. Each functional has its own relaxations, but for the hybrids and any G₀W₀, which are on the r²SCAN+rVV10 structures. Of the checks against measurements that bear on such cells, HSE06 passed 1 and missed none, as the members' records say."}, {"for": ["n = 1 in 16 formula units, Ti₁₃MgTa₂O₃₂", "n = 1 in 8 formula units, Ti₅MgTa₂O₁₆", "n = 2 in 12 formula units, Ti₆Mg₂Ta₄O₂₄", "n = 4 in 12 formula units, Mg₄Ta₈O₂₄"], "about": "DFT in VASP at 0 K, in small ordered cells, from structures that the learned potential PET-MAD proposed. Each functional has its own relaxations, but for the hybrids and any G₀W₀, which are on the r²SCAN+rVV10 structures. Of the checks against measurements that bear on such cells, HSE06 passed 1 and missed none, as the members' records say. A doped cell is one arrangement in one shape of cell, either of which can decide the sign of a change."}], "members": [{"member": "n = 0", "r²SCAN+rVV10": 2.55, "PBEsol": 2.14, "LDA": 2.11, "HSE06": 3.69, "dielectric-dependent hybrid": 3.5, "G₀W₀": 3.91}, {"member": "n = 1 in 16 formula units, Ti₁₃MgTa₂O₃₂", "note": "As the cell repeats, its added Mg and Ta atoms form endless sheets of sites under 4 Å apart.", "r²SCAN+rVV10": 2.59, "PBEsol": 2.19, "LDA": 2.16, "HSE06": 3.74, "dielectric-dependent hybrid": 3.66}, {"member": "n = 1 in 8 formula units, Ti₅MgTa₂O₁₆", "note": "As the cell repeats, its added Ta and Mg atoms form endless sheets of sites under 4 Å apart. Its own record lists a doubt.", "r²SCAN+rVV10": 2.56, "PBEsol": 2.16, "LDA": 2.13, "HSE06": 3.69, "dielectric-dependent hybrid": 3.72}, {"member": "n = 2 in 12 formula units, Ti₆Mg₂Ta₄O₂₄", "note": "As the cell repeats, its added Ta and Mg atoms form endless sheets of sites under 4 Å apart.", "r²SCAN+rVV10": 3.05, "PBEsol": 2.65, "LDA": 2.65, "HSE06": 4.2, "dielectric-dependent hybrid": 4.32}, {"member": "n = 4 in 12 formula units, Mg₄Ta₈O₂₄", "note": "As the cell repeats, its added Ta and Mg atoms form an endless network of sites under 4 Å apart.", "r²SCAN+rVV10": 3.9, "PBEsol": 3.42, "LDA": 3.36, "HSE06": 4.92, "dielectric-dependent hybrid": 5.49}], "agreement": {"margin": 0.02, "all methods": {"on_each_member's_sign": {"agree": 5, "disagree": 0}, "on_each_pair's_order": {"agree": 8, "disagree": 1, "too_close_to_tell": 1}}, "PBEsol against r²SCAN+rVV10": {"on_each_member's_sign": {"agree": 5, "disagree": 0}, "on_each_pair's_order": {"agree": 9, "disagree": 0, "too_close_to_tell": 1}, "mean_difference": -0.418, "mean_absolute_difference_as_percent_of_the_mean_size": 14.3, "mean_absolute_difference_in_changes_between_members_as_percent_of_their_mean_size": 5.3}, "LDA against r²SCAN+rVV10": {"on_each_member's_sign": {"agree": 5, "disagree": 0}, "on_each_pair's_order": {"agree": 9, "disagree": 0, "too_close_to_tell": 1}, "mean_difference": -0.448, "mean_absolute_difference_as_percent_of_the_mean_size": 15.3, "mean_absolute_difference_in_changes_between_members_as_percent_of_their_mean_size": 9.1}, "HSE06 against r²SCAN+rVV10": {"on_each_member's_sign": {"agree": 5, "disagree": 0}, "on_each_pair's_order": {"agree": 9, "disagree": 0, "too_close_to_tell": 1}, "mean_difference": 1.12, "mean_absolute_difference_as_percent_of_the_mean_size": 38.2, "mean_absolute_difference_in_changes_between_members_as_percent_of_their_mean_size": 8.8}, "dielectric-dependent hybrid against r²SCAN+rVV10": {"on_each_member's_sign": {"agree": 5, "disagree": 0}, "on_each_pair's_order": {"agree": 8, "disagree": 1, "too_close_to_tell": 1}, "mean_difference": 1.21, "mean_absolute_difference_as_percent_of_the_mean_size": 41.2, "mean_absolute_difference_in_changes_between_members_as_percent_of_their_mean_size": 46.4}}}]}